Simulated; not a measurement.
{"title": "F• breaking the Ge–Ge back bond of (*Ge)₂GeBr₂, on Ge(111), with one Br on each top Ge atom (after 1 Br₂)", "sort": "a radical's attack on a back bond", "process": "chemical etching, by neutral molecules or atoms in a vacuum, with no ions, light or solvent", "equation": "(*Ge)₂GeBr₂ + F(g) → (*Ge)GeBr₂F + *Ge•", "notation": "A star marks an atom that is bound to the rest of the solid, a dot a dangling bond, and (g) one molecule or atom in the gas.", "surface": "Ge(111), with one Br on each top Ge atom. It was made from the H-ended face, with Br in place of each H. The surface had already been through (*Ge)₃GeBr + Br₂(g) → (*Ge)₂GeBr₂ + *GeBr. Each earlier step gave the lowest such product that a search found, whatever its barrier. A freer search of one of those steps ended with another bond broken, and the search for this step didn't start from that form, whatever its energy. Br74 also leans on Ge37, at 2.7 Å, which the site's formula leaves out. Br74 also leans on Ge40, at 2.7 Å, which the site's formula leaves out.", "molecules": ["F, fluorine atom"], "series": [{"series": "A radical breaks one of a surface atom's bonds (the surface: Ge(111), with one Br on each top Ge atom; the site: 1; the bond: to *Ge (a back bond); the atom's end groups: Br₂; the atom's bonds to the solid: 2; the atom that the radical attacks: the reacting one; the earlier steps: 1 × Br₂)", "what_changes": "the etchant", "here": "F"}, {"series": "A radical breaks one of a surface atom's bonds (the etchant: F; the atom's end groups: Br₂; the atom's bonds to the solid: 2; the atom that the radical attacks: the reacting one; the earlier steps: 1 × Br₂; the kind of bond: one to the solid)", "what_changes": "the surface and its site", "here": "Ge(111), with one Br on each top Ge atom; site 1; (*Ge)₂GeBr₂; bond to *Ge (a back bond)"}, {"series": "A radical breaks one of a surface atom's bonds (the etchant: F; the surface: Ge(111), with one Br on each top Ge atom; the site: 1; the atom's end groups at first: Br; the atom that the radical attacks: the reacting one; the kind of bond: one to the solid; the earlier steps' gas: Br₂)", "what_changes": "the number of earlier steps on that atom", "here": "1, (*Ge)₂GeBr₂, bond to *Ge (a back bond)"}], "method": {"slab": "The slab was cut from the bulk crystal, with 3 bilayers and an H-capped back. The lowest bilayer and its H are held. For this record DFT relaxed all but the 27 held atoms of the slab's 74 (Ge₅₄H₉Br₁₁), in a periodic cell of 12.00 by 12.00 Å at 120° (1.25 nm²) that is 27.5 Å high.", "dft": "Plane-wave PAW DFT, with a cutoff of 570 eV (around which the plane waves fade out), a 2×2 mesh of k-points shifted from Γ by 0.5 and 0.5 of a step, Gaussian smearing of 0.01 eV and a dipole correction. Each gas is one molecule in a box, at the same cutoff. Structures were converged on r²SCAN+rVV10's own forces, to 0.03 eV/Å unless a doubt says otherwise, by our optimiser, in which a learned potential only chooses the next point. Each energy is then a single point with a search for lower electronic states, magnetic ones included. The values in HSE06-D3(BJ), rev-vdW-DF2 and RPBE are such single points on r²SCAN+rVV10's structures, and not those methods' own minima or saddles. RPBE has no dispersion term, so can put a state that dispersion binds, as it does a large adsorbed molecule, far too high.", "search": "Paths were searched with the potential PET-MAD (PET-MAD-S 1.6, learned from r²SCAN without spin), with D3(BJ) added. From 2 choices of reacting atoms it relaxed 80 poses with the bonds half made, tried to climb from 16 of them to saddles, and drove the bonds from 10 other starts, and found 10 paths, repeats included. One of the lowest paths was then tried in DFT. A lower path, or another reaction altogether, may exist. Any barrier between the gas and the path's start wasn't searched for in DFT. Beside those counts, a second search from 40 new starts, with another learned potential, offered DFT no further path. Paths that begin after some other reaction were refused. The lowest product was also sought by a second search, from new starts.", "zero_point_terms": "They are harmonic, from the vibrations of 10 atoms at and around the reacting bonds, with all the others held.", "warnings": "The optimiser's points go through the program's interface for dynamics, which can warn of a trajectory's energy whenever the search jumps to an unrelated structure. A real change of electronic state at a given structure shows against its single point, and is then listed as a doubt."}, "known_errors": ["For five abstractions of H from silanes and germane by H or Br atoms in the gas, whose measured activation energies are 0.03 to 0.22 eV, r²SCAN+rVV10 and HSE06-D3(BJ) gave no barrier, and CCSD(T) on r²SCAN+rVV10's paths was 67% too low, so all missed our mark. The highest step of one atom's removal didn't predict the measured activation energies of eight whole etches of Si and SiO₂, and missed our mark. Three of those, all by halogens or their atoms, had a stage for which no path to a stable product was found, and the other five were off by 0.8 eV on average (about 80%).", "In a random 44 steps with a whole barrier, a harder search from another seed moved that by a mean 0.04 eV (3%), and lowered no highest saddle by over 0.05 eV, but in two it found only a barrier 0.3 or 0.5 eV (5 or 48%) higher. Of eight with a partial or stray path, it lowered one by 1.05 eV (75% of those barriers' mean). Of 11 with no barrier, it gave a saddle in one. ", "Energies are electronic ones, extrapolated to no smearing, with no zero-point, thermal or entropy terms and no spin–orbit coupling. They hold for this slab and coverage, and the slab's size wasn't varied for this case.", "A surface that earlier steps prepared may not be in its lowest form. "], "doubts": ["Semilocal DFT spreads an unpaired electron too widely, which usually lowers a radical's barriers, and can remove them.", "Some of these results are doubtful; see the notes after them."], "reacting_bonds": {"mechanism_searched": "The radical binds to the reacting Ge atom, and the bond parts. An attack on the bond's other atom is another step.", "site_and_mechanism": "directly", "bonds_to_form": ["Ge46–F75"], "bonds_to_break": ["Ge46–Ge40"]}, "outcome": "No barrier was found along this path. DFT followed it downhill to the reacted state. It starts 2.27 eV below the reactants apart, with the gas's nearest atom 2.3 Å from one of the surface's.", "values": [{"quantity": "barrier from the path's start to its end", "definition": "No saddle was found, in r²SCAN+rVV10. The other methods didn't test that.", "eV": {"r²SCAN+rVV10": 0.0}}, {"quantity": "reaction energy, with further reactions", "definition": "The energy of the path's end less that of the reactants apart. It's negative where the step releases energy. The product is the minimum in which this path ends, and may not be the lowest. It isn't that of the equation as written, since other bonds have changed too (in the path's end, Ge37–Ge46 parted).", "eV": {"r²SCAN+rVV10": -5.15, "HSE06-D3(BJ)": -4.73, "rev-vdW-DF2": -5.3, "RPBE": -5.88}, "agreement": "The slab's 3 methods with dispersion agree on the sign, and span 0.57 eV, or 11% of r²SCAN+rVV10's value. RPBE, without dispersion, has the same sign as r²SCAN+rVV10.", "zero_point_term_to_add_eV": {"r²SCAN+rVV10": 0.04}}], "notes": ["HSE06-D3(BJ)'s values are less sure, since the program warned of the surface before the step (dispersion reference change)."], "states": {"about": "All of these are r²SCAN+rVV10's, unless a key names another method. An atom's number is its place in the cell, and a bonded neighbour is any atom within about 1.3 times the sum of the covalent radii, which at a saddle can be a mere contact. Energies count from the surface before the step, with any arriving gas far away. Bader's charges are left out where their basins were doubtful, and on a slab with covalent bonds between like atoms, where their signs can mislead. Löwdin's are on another scale, and are too positive by the electrons that their orbitals miss, as their mean shows. Atoms' moments are Hirshfeld's. A slab's gap and edges are those of the whole thin slab at its k-points, surface states and underside included, so they aren't the material's own. Those points omit Γ, so they can overstate even the slab's gap, and serve only to compare states. The dipole is the whole cell's, and is positive where its positive end is on top.", "in_order": [{"state": "the surface before the step", "is": "a minimum", "lengths_Å": {"Ge46–Ge40": 2.89}, "bonded_neighbours_Å": {"Ge40": "Ge50 2.40, Ge49 2.44, Ge31 2.59, Ge46 2.89, Br74 2.73", "Ge46": "Br73 2.35, Br64 2.39, Ge37 2.89, Ge40 2.89"}, "loewdin_charges_e": {"Ge40": 0.03, "Ge46": 0.34, "mean of all atoms": 0.03}, "gap_eV": {"r²SCAN+rVV10": 0.82, "HSE06-D3(BJ)": 1.06}, "band_edges_from_the_vacuum_eV": {"r²SCAN+rVV10": {"highest_filled": -5.96, "lowest_empty": -5.15}, "HSE06-D3(BJ)": {"highest_filled": -6.11, "lowest_empty": -5.04}}, "dipole_e_Å": -0.96}, {"state": "the arriving gas", "is": "an atom of F", "bonded_neighbours_Å": {"F75": "none"}, "loewdin_charges_e": {"F75": 0.0, "mean of all atoms": 0.0}, "moments_muB": {"molecule": 1.0, "F75": 1.0}}, {"state": "the path's start", "is": "no minimum, but the point from which DFT's free relaxation began, as the potential's search placed it", "energy_eV": -2.27, "lengths_Å": {"Ge46–F75": 3.13, "Ge46–Ge40": 4.63}, "other_bonds_since_the_reactants": "Br64–F75 formed, and Ge37–Ge46 parted"}, {"state": "the path's end", "is": "a minimum", "energy_eV": -5.15, "lengths_Å": {"Ge46–F75": 1.74, "Ge46–Ge40": 5.08}, "bonded_neighbours_Å": {"Ge40": "Ge31 2.44, Ge49 2.44, Ge50 2.45", "Ge46": "F75 1.74, Br64 2.33, Br73 2.34", "F75": "Ge46 1.74"}, "loewdin_charges_e": {"Ge40": -0.17, "Ge46": 0.83, "F75": -0.46, "mean of all atoms": 0.03}, "moments_muB": {"cell": 1.0, "Ge46": 0.42, "Br73": 0.21, "Br64": 0.17}, "gap_eV": {"r²SCAN+rVV10": 0.81, "HSE06-D3(BJ)": 1.15}, "dipole_e_Å": -1.22, "other_bonds_since_the_reactants": "Ge37–Ge46 parted"}]}, "structures": {"about": "Positions in Å of the reacting groups and the atoms that hold them, with the vacuum along +z. The minima and saddles are r²SCAN+rVV10's. The slab is periodic in its plane, so two bonded atoms may be printed a cell apart.", "the path's start": "Ge31 6.02 8.10 11.71; Ge40 5.88 8.04 14.14; Ge46 4.69 7.86 18.61; Ge49 7.92 6.98 14.85; Ge50 6.05 10.34 14.83; Br64 4.90 9.37 20.52; Br73 3.46 6.17 19.69; F75 7.11 8.99 20.24", "the path's end": "Ge31 6.07 8.12 11.66; Ge40 5.65 7.85 14.05; Ge46 4.81 8.27 19.04; Ge49 7.81 6.99 14.78; Ge50 5.97 10.18 14.75; Br64 3.84 9.87 20.42; Br73 3.69 6.22 19.22; F75 6.36 7.99 19.78"}, "notes_on_the_results": {"doubts": ["The layer is crowded, with a Br of the reacting atom 3.31 Å from another atom's, and the energies include that strain or its relief.", "By the path's start, Ge37–Ge46 parted too. The equation doesn't show that, and the energies include it.", "In the surface before the step Br74 lies 2.8 Å under Ge46, where it may not get directly from the gas."]}, "run_times": ["r²SCAN+rVV10 relaxation, with the learned potential PET-MAD choosing the steps, 11 runs (72 to 75 atoms): 64 to 1,570 s each on 16 vCPUs (AMD EPYC, Intel Xeon).", "r²SCAN+rVV10 single point, with a search for lower electronic states, 13 runs (72 to 75 atoms): 94 to 962 s each on 16 vCPUs (AMD EPYC, AMD EPYC 9755, Intel Xeon, Intel Xeon 6975P-C, Intel Xeon Platinum 8259CL).", "search for the lowest product with the learned potential PET-MAD and D3(BJ), 3 runs (74 to 75 atoms): 278 to 372 s each on 16 vCPUs (AMD EPYC).", "r²SCAN+rVV10 relaxation of a molecule in the DFT code, with the learned potential PET-MAD choosing the steps, 2 runs (1 to 2 atoms): 9 to 19 s each on 8 vCPUs (AMD EPYC).", "r²SCAN+rVV10 single point of a molecule in the DFT code, with a search for lower electronic states, 2 runs (1 to 2 atoms): 12 to 22 s each on 8 vCPUs (AMD EPYC).", "relaxations with the learned potential PET-MAD and D3(BJ) (74 atoms): 257 s on 8 vCPUs (AMD EPYC).", "search for the step's paths with the learned potential PET-MAD and D3(BJ) (75 atoms): 796 s on 16 vCPUs (AMD EPYC).", "starts for a second search with the learned potential PET-MAD and D3(BJ) (75 atoms): 164 s on 8 vCPUs (Intel Xeon).", "searches for saddles and their ends with a learned potential, and not DFT (75 atoms): 43 s on one shared H100.", "r²SCAN+rVV10 search for saddles and their ends in the DFT code, with the learned potential PET-MAD choosing the steps (75 atoms): 2,258 s on 16 vCPUs (Intel Xeon).", "first guesses at the step's saddles with the learned potential PET-MAD and D3(BJ) (75 atoms): 241 s on 16 vCPUs (AMD EPYC).", "relaxations with a learned potential, and not DFT (75 atoms): 33 s on one shared H100.", "rev-vdW-DF2 single point of a molecule in the DFT code, with a search for lower electronic states (1 atoms): 17 s on 8 vCPUs (AMD EPYC).", "RPBE single point of a molecule in the DFT code, with a search for lower electronic states (1 atoms): 8 s on 8 vCPUs (AMD EPYC).", "HSE06-D3(BJ) single point of a molecule in the DFT code, with a search for lower electronic states (1 atoms): 10 s on 8 vCPUs (AMD EPYC).", "rev-vdW-DF2 single point, with a search for lower electronic states, 2 runs (74 to 75 atoms): 218 to 586 s each on 16 vCPUs (AMD EPYC, Intel Xeon).", "RPBE single point, with a search for lower electronic states, 2 runs (74 to 75 atoms): 165 to 237 s each on 16 vCPUs (AMD EPYC, Intel Xeon).", "HSE06-D3(BJ) single point, with a search for lower electronic states, 2 runs (74 to 75 atoms): 28 to 31 s each on one H100.", "r²SCAN+rVV10 force constants by finite differences in the DFT code, 2 runs (74 to 75 atoms): 757 to 5,040 s each on 16 vCPUs (AMD EPYC, Intel Xeon).", "r²SCAN+rVV10 force constants by finite differences in the DFT code (1 atoms): 24 s on 8 vCPUs (AMD EPYC)."]}